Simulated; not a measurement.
{"series": "added HX (1.0 per nm², or 1/16 for each (1×1) cell of the unreconstructed face), on bare diamond(100), with symmetric dimers (2×1)", "what_changes": "the halogen X", "about": "These values are gathered from the members' own records, and the series may have further members that aren't given here. A pair of members is compared in the methods that have both. The methods disagree on it if two put it in opposite orders, each by more than any stated margin, and it's otherwise too close to tell if one is within that margin. Signs are counted likewise. A percentage is null where the mean size is within the margin. Agreement between methods doesn't show that they're right.", "quantities": [{"quantity": "the mean energy of HX(g) → HX(surface, split or whole), in eV", "methods_and_checks": ["r²SCAN+rVV10, on the lowest structures that a search on learned potentials and DFT's relaxations found. A mean or a change counts from the starting surface. RPBE, rev-vdW-DF2 and HSE06 are single points on the r²SCAN+rVV10 structures and lattice, and of those only rev-vdW-DF2 has dispersion. The cell keeps the untreated lattice, so a modified layer can be strained. Energies have no zero-point, thermal or spin–orbit terms, and none is a barrier. Against measurements, r²SCAN+rVV10 overbound atoms on metals by a mean 12% of their bonds (28% for halogens), where RPBE erred by 5%, and its shifts of levels were off by 38%. Both missed our marks. No binding energy was checked on a semiconductor."], "members": [{"member": "F", "note": "The added atoms lie on the surface, and break none of its back bonds. Still whole: 0 of the 1 HF.", "r²SCAN+rVV10": -3.28, "RPBE": -2.71, "rev-vdW-DF2": -3.06, "HSE06": -3.19}, {"member": "Cl", "note": "The added atoms lie on the surface, and break none of its back bonds. Still whole: 0 of the 1 HCl.", "r²SCAN+rVV10": -3.42, "RPBE": -2.71, "rev-vdW-DF2": -3.26, "HSE06": -3.24}], "agreement": {"margin": 0.03, "all methods": {"on_each_member's_sign": {"agree": 2, "disagree": 0}, "on_each_pair's_order": {"agree": 0, "disagree": 0, "too_close_to_tell": 1}}, "RPBE against r²SCAN+rVV10": {"on_each_member's_sign": {"agree": 2, "disagree": 0}, "on_each_pair's_order": {"agree": 0, "disagree": 0, "too_close_to_tell": 1}, "mean_difference": 0.64, "mean_absolute_difference_as_percent_of_the_mean_size": 19.1, "mean_absolute_difference_in_changes_between_members_as_percent_of_their_mean_size": 100.0}, "rev-vdW-DF2 against r²SCAN+rVV10": {"on_each_member's_sign": {"agree": 2, "disagree": 0}, "on_each_pair's_order": {"agree": 1, "disagree": 0}, "mean_difference": 0.19, "mean_absolute_difference_as_percent_of_the_mean_size": 5.7, "mean_absolute_difference_in_changes_between_members_as_percent_of_their_mean_size": 42.9}, "HSE06 against r²SCAN+rVV10": {"on_each_member's_sign": {"agree": 2, "disagree": 0}, "on_each_pair's_order": {"agree": 1, "disagree": 0}, "mean_difference": 0.135, "mean_absolute_difference_as_percent_of_the_mean_size": 4.0, "mean_absolute_difference_in_changes_between_members_as_percent_of_their_mean_size": 64.3}}}, {"quantity": "the rise of the vacuum level over the slab's inside, in eV", "methods_and_checks": ["r²SCAN+rVV10, on the lowest structures that a search on learned potentials and DFT's relaxations found. A mean or a change counts from the starting surface. RPBE, rev-vdW-DF2 and HSE06 are single points on the r²SCAN+rVV10 structures and lattice, and of those only rev-vdW-DF2 has dispersion. The cell keeps the untreated lattice, so a modified layer can be strained. Energies have no zero-point, thermal or spin–orbit terms, and none is a barrier. Against measurements, r²SCAN+rVV10 overbound atoms on metals by a mean 12% of their bonds (28% for halogens), where RPBE erred by 5%, and its shifts of levels were off by 38%. Both missed our marks. No binding energy was checked on a semiconductor."], "members": [{"member": "F", "r²SCAN+rVV10": -0.05, "RPBE": -0.07, "rev-vdW-DF2": -0.07, "HSE06": -0.04}, {"member": "Cl", "r²SCAN+rVV10": -0.09, "RPBE": -0.11, "rev-vdW-DF2": -0.13, "HSE06": -0.09}], "agreement": {"margin": 0.03, "all methods": {"on_each_member's_sign": {"agree": 2, "disagree": 0}, "on_each_pair's_order": {"agree": 1, "disagree": 0}}, "RPBE against r²SCAN+rVV10": {"on_each_member's_sign": {"agree": 2, "disagree": 0}, "on_each_pair's_order": {"agree": 1, "disagree": 0}, "mean_difference": -0.02, "mean_absolute_difference_as_percent_of_the_mean_size": 28.6, "mean_absolute_difference_in_changes_between_members_as_percent_of_their_mean_size": 0.0}, "rev-vdW-DF2 against r²SCAN+rVV10": {"on_each_member's_sign": {"agree": 2, "disagree": 0}, "on_each_pair's_order": {"agree": 1, "disagree": 0}, "mean_difference": -0.03, "mean_absolute_difference_as_percent_of_the_mean_size": 42.9, "mean_absolute_difference_in_changes_between_members_as_percent_of_their_mean_size": 50.0}, "HSE06 against r²SCAN+rVV10": {"on_each_member's_sign": {"agree": 2, "disagree": 0}, "on_each_pair's_order": {"agree": 1, "disagree": 0}, "mean_difference": 0.005, "mean_absolute_difference_as_percent_of_the_mean_size": 7.1, "mean_absolute_difference_in_changes_between_members_as_percent_of_their_mean_size": 25.0}}}, {"quantity": "the energy to take off CX(g), in eV", "methods_and_checks": ["r²SCAN+rVV10. Each value is one local removal from the lowest structure that a search found, with ligands from within 5 Å. What stays behind was only relaxed, so a value is an upper bound, and can jump by several eV between members with the atom that was within reach and how well its hole heals. All the methods share those structures, so their agreement doesn't make such a jump a trend in etching. None has been checked against a measurement. RPBE, rev-vdW-DF2 and HSE06 are single points on the r²SCAN+rVV10 structures and lattice, and of those only rev-vdW-DF2 has dispersion. The cell keeps the untreated lattice, so a modified layer can be strained. Energies have no zero-point, thermal or spin–orbit terms, and none is a barrier."], "members": [{"member": "F", "note": "Bonds cut: 3 C–C. It had 1 of its 1 ligand already. Its own record lists a doubt.", "r²SCAN+rVV10": 8.3, "RPBE": 7.74, "rev-vdW-DF2": 8.59, "HSE06": 8.63}, {"member": "Cl", "note": "Bonds cut: 3 C–C. It had 1 of its 1 ligand already. Its own record lists a doubt.", "r²SCAN+rVV10": 8.49, "RPBE": 7.72, "rev-vdW-DF2": 8.79, "HSE06": 8.74}], "agreement": {"margin": 0.03, "all methods": {"on_each_member's_sign": {"agree": 2, "disagree": 0}, "on_each_pair's_order": {"agree": 0, "disagree": 0, "too_close_to_tell": 1}}, "RPBE against r²SCAN+rVV10": {"on_each_member's_sign": {"agree": 2, "disagree": 0}, "on_each_pair's_order": {"agree": 0, "disagree": 0, "too_close_to_tell": 1}, "mean_difference": -0.665, "mean_absolute_difference_as_percent_of_the_mean_size": 7.9, "mean_absolute_difference_in_changes_between_members_as_percent_of_their_mean_size": 110.5}, "rev-vdW-DF2 against r²SCAN+rVV10": {"on_each_member's_sign": {"agree": 2, "disagree": 0}, "on_each_pair's_order": {"agree": 1, "disagree": 0}, "mean_difference": 0.295, "mean_absolute_difference_as_percent_of_the_mean_size": 3.5, "mean_absolute_difference_in_changes_between_members_as_percent_of_their_mean_size": 5.3}, "HSE06 against r²SCAN+rVV10": {"on_each_member's_sign": {"agree": 2, "disagree": 0}, "on_each_pair's_order": {"agree": 1, "disagree": 0}, "mean_difference": 0.29, "mean_absolute_difference_as_percent_of_the_mean_size": 3.5, "mean_absolute_difference_in_changes_between_members_as_percent_of_their_mean_size": 42.1}}}]}